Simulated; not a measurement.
{"formula": "Ti9O17", "space_group": "P-1", "property": "surface energy and band edges", "of": {"face": "(0 0 1)", "terminations": ["O, with O at 0.45 Å and Ti at 0.57 Å beneath it as cut", "O, with Ti2O at 0.44 Å beneath it as cut"]}, "method": {"name": "r²SCAN+U (U = 1.4 eV on Ti) on a slab", "program": "dft"}, "notes": ["The cut breaks 16.0 Ti–O (1.87 to 2.11 Å) bonds per nm², for the two new faces together.", "The slab's two sides differ, so its energy and stress are their means, and any pair of numbers is in the order of the terminations.", "In the slab, the orbitals that have a U started from the crystal's own filling. The free atoms were slightly shaken. The outer ions' other fillings weren't searched, and one may lie lower.", "The slab is bare and stoichiometric. A learned potential (PET-OMat) chose its cut and starting positions, from which r²SCAN+U relaxed it, with its middle held.", "The remaining notes are on the crystal's structure and ground state.", "r²SCAN+U can choose the wrong magnetic order, or give one to a crystal that really has none.", "A U can give moments to a compound with one d electron that really has none, as it does the metal SrVO₃, and VO₂, whose ions really pair."], "caution": "Some of these results are doubtful; see the notes after them.", "values": {"mean_surface_energy_J_per_m2": null, "ionisation_energy_eV": null, "electron_affinity_eV": null}, "structure": {"cell": {"a": 5.552, "b": 7.138, "c": 14.78, "alpha": 96.51, "beta": 90.69, "gamma": 108.36}, "sites": [["Ti", "1a", 0, 0, 0], ["Ti", "1c", 0, 0.5, 0], ["Ti", "2i", 0.1576, 0.399, 0.7749], ["Ti", "2i", 0.1652, 0.9017, 0.7738], ["Ti", "2i", 0.252, 0.4093, 0.3385], ["Ti", "2i", 0.2609, 0.9103, 0.3436], ["Ti", "2i", 0.2964, 0.3107, 0.5418], ["Ti", "2i", 0.3032, 0.8104, 0.5451], ["Ti", "2i", 0.4192, 0.8027, 0.1174], ["Ti", "2i", 0.4274, 0.3, 0.1101], ["O", "2i", 0.0384, 0.8224, 0.4543], ["O", "2i", 0.0416, 0.1144, 0.7281], ["O", "2i", 0.0503, 0.6304, 0.1252], ["O", "2i", 0.0944, 0.7578, 0.6432], ["O", "2i", 0.1294, 0.2881, 0.0368], ["O", "2i", 0.1412, 0.6156, 0.3065], ["O", "2i", 0.1985, 0.2629, 0.2241], ["O", "2i", 0.2111, 0.0278, 0.8933], ["O", "2i", 0.2851, 0.686, 0.8049], ["O", "2i", 0.2948, 0.0157, 0.0788], ["O", "2i", 0.2924, 0.5317, 0.4772], ["O", "2i", 0.3481, 0.1882, 0.4051], ["O", "2i", 0.351, 0.6625, 0.987], ["O", "2i", 0.384, 0.449, 0.658], ["O", "2i", 0.4663, 0.1131, 0.5694], ["O", "2i", 0.4576, 0.413, 0.8439], ["O", "2i", 0.4885, 0.9487, 0.2495]], "relaxed_in": "r²SCAN+U (U = 1.4 eV on Ti)", "starting_structure": "a measured one from the Crystallography Open Database", "slab": {"atoms": 52, "thickness_A": 14.7, "surface_cell": {"a": 5.55, "b": 7.14, "gamma": 108.4}}}, "ground_state": {"method": "r²SCAN+U", "program": "dft", "energy_above_hull_meV_per_atom": 5, "magnetic_order": "antiferromagnetic"}, "notes_on_the_results": {"notes": ["The slab, or the cell that it's set against, may not have kept the crystal's state of spins and orbitals. So its figures are unreliable, and none is given as a value."], "on_the_method": {"known_error": "None applies, since it gives no value."}}, "run_times": {"this_property": ["The learned potential PET-OMat, first guess at the structure, which DFT may not use (52 atoms): 18 s on 4 vCPUs (AMD EPYC).", "The learned potential PET-OMat, screening and relaxations of candidate slabs, 5 runs: from 7 s (at most 96 atoms) to 12 min (at most 200 atoms, 11 faces) on 16 vCPUs, summing to 18 min.", "r²SCAN+U single point, with its SCF unconverged, 3 runs (spin-polarised, cell with vacuum): from 2.5 h (156 atoms, 12 k-points) to 6.0 h (260 atoms, 8 k-points) on 32 vCPUs, summing to 12 h.", "r²SCAN+U single point, out of memory, 3 runs (spin-polarised, cell with vacuum): from 21 s to 97 s (both of those: 260 atoms, 8 k-points) on 32 vCPUs, summing to 2.6 min.", "r²SCAN+U single point, unfinished (260 atoms, 8 k-points, spin-polarised, cell with vacuum): 51 min on 32 vCPUs (AMD EPYC).", "r²SCAN+U single point, 10 runs (spin-polarised): from 39 s (52 atoms, 9 k-points, cell with vacuum) to 9.7 min (104 atoms, 24 k-points, cell with vacuum) on 16 vCPUs (AMD EPYC), summing to 43 min.", "r²SCAN+U single point, 2 runs (156 atoms, spin-polarised, cell with vacuum): 18 min (12 k-points) and 2.6 h (30 k-points) on 32 vCPUs.", "r²SCAN+U relaxation in a fixed cell, 5 runs (spin-polarised): from 6.2 min (52 atoms, 16 k-points, cell with vacuum, 8 steps) to 9.3 min (52 atoms, 16 k-points, cell with vacuum, 14 steps) on 16 vCPUs (AMD EPYC), summing to 39 min.", "r²SCAN+U single point with band energies, 3 runs (spin-polarised): from 35 s (52 atoms, 18 k-points, bands at 1 k-point) to 7.8 min (104 atoms, 24 k-points, bands at 29 k-points, cell with vacuum) on 16 vCPUs (AMD EPYC), summing to 9.4 min.", "HSE06 single point with band energies (52 atoms, 18 k-points, bands at 5 k-points, spin-polarised): 3.6 min on 32 vCPUs (AMD EPYC).", "HSE06 single point (52 atoms, 9 k-points, spin-polarised, cell with vacuum): 42 min on 16 vCPUs (AMD EPYC).", "Together these used 560 vCPU-hours.", "These runs were for 7 cuts of its faces together."]}}